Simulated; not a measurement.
{"formula": "YbCuGa3", "space_group": "C2/m", "property": "orbital make-up of the electronic states", "method": {"name": "r²SCAN, with Löwdin's projections of the states", "program": "our DFT code", "known_error": "In our tests on 61 crystals, our DFT code and VASP agreed within 0.05 eV on a centre and 1 point on a share nine times in ten, but another choice of orbitals often changes a share by 10 to 60% of itself, and typically moves a centre by 0.1 eV, or by 0.3 for an early metal's d and 0.7 for a metal's p."}, "notes": ["Our DFT code projects the states on free atoms' orbitals, made orthogonal by Löwdin's method, and our own script averages over energy, so counts and shares are approximate.", "A shell's centre is the mean energy of the middle 80% of its filled states, over all its element's atoms, and its marks are the means around their 10% and 90% points. Its count includes its share of the bonds, so a formally empty shell has one too.", "Energies are from the Fermi level, and states are counted down to −12 eV, or −17 for Yb 5d, Ga 4s and Ga 4p. A shell may have gaps between its marks, so its centre is a mean and needn't be a level. Weight in a distant band can pull a mark far out, and the centre too.", "Densities of states are of both spins, and are converged to about 5%, except beside narrow peaks and in dips. Those at the Fermi level are averaged over about 0.1 eV, so beside a steep edge they take in its tail.", "The rest of the states lies in shells that aren't named, such as most elements' outer s, or in no orbital, as between the atoms. Most metals' empty p shells aren't projected on, so their neighbours' counts and shares take in part of that weight.", "The d shell of Yb is wide enough to take in part of the neighbours' states, so its weight in the filled states and at the Fermi level can be too high.", "These states are calculated without spin–orbit coupling, which would split Yb 4f.", "The remaining notes are on the crystal's structure and ground state.", "A real form can lie above another if it is made at high pressure or temperature. DFT can also misrank two forms, as r²SCAN puts rutile above anatase, and hcp Co above bcc.", "r²SCAN binds trivalent Yb too weakly, by about 0.6 eV for each Yb atom beyond its usual error, and divalent YbCl₂ by 0.4, in our tests against measurement. It also puts Yb's filled 4f levels too high, which narrows the gap of a compound of divalent Yb or closes it."], "caution": "The crystal's structure or ground state is in some doubt; see the notes after the results.", "structure": {"cell": {"a": 11.395, "b": 4.087, "c": 8.203, "beta": 111.46}, "sites": [["Yb", "2a", 0, 0, 0], ["Yb", "2c", 0, 0, 0.5], ["Cu", "4i", 0.3833, 0, 0.1892], ["Ga", "4i", 0.2557, 0, 0.3703], ["Ga", "4i", 0.2448, 0, 0.8778], ["Ga", "4i", 0.3958, 0, 0.7002]], "relaxed_in": "r²SCAN", "starting_structure": "a measured one from the Crystallography Open Database"}, "values": {"filled_shells": {"Yb 5d": {"electrons_per_atom": 1.9, "centre_eV": -3.5, "lower_mark_eV": -8.6, "upper_mark_eV": -0.5}, "Yb 4f": {"electrons_per_atom": 13.7, "centre_eV": -0.34, "lower_mark_eV": -0.4, "upper_mark_eV": -0.3}, "Cu 3d": {"electrons_per_atom": 9.7, "centre_eV": -3.59, "lower_mark_eV": -4.3, "upper_mark_eV": -2.7}, "Ga 4s": {"electrons_per_atom": 1.0, "centre_eV": -6.6, "lower_mark_eV": -10.2, "upper_mark_eV": -2.1}, "Ga 4p": {"electrons_per_atom": 2.2, "centre_eV": -3.44, "lower_mark_eV": -8.2, "upper_mark_eV": -0.7}}, "states_at_the_fermi_level_per_eV_per_atom": 0.49, "mean_states_per_eV_per_atom_in_ranges_from_the_fermi_level": {"−1.5 to 0 eV": 2.19, "−0.3 to 0 eV": 2.3, "0 to 0.3 eV": 0.37, "0 to 1.5 eV": 0.27}, "shares_at_the_fermi_level_percent": {"Yb 4f": 43, "Ga 4p": 29, "Yb 5d": 15, "Ga 4s": 5, "Cu 3d": 4, "the rest": 3}, "states_at_the_fermi_level_per_eV_per_atom_of_its_element": {"Yb 5d": 0.37, "Yb 4f": 1.04, "Cu 3d": 0.087, "Ga 4s": 0.044, "Ga 4p": 0.24}}, "ground_state": {"method": "r²SCAN", "program": "our DFT code", "energy_above_hull_meV_per_atom": 7, "magnetic_order": "none"}, "notes_on_the_results": {"notes": ["Within 1.5 eV of the Fermi level the density of states, per eV and atom and averaged over about 0.1 eV, is highest (12.08) at −0.35 eV. It stays above half of that from −0.42 to −0.23 eV. Within 1.5 eV of the Fermi level it is lowest (0.16) at +1.30 eV.", "The remaining notes are on the crystal's structure and ground state.", "Its volume ends 6% smaller than in the measured structure from which it began, which is beyond the usual error.", "The crystal lies 7 meV per atom above another structure of this formula, one built by analogy with a form of SmCuGa₃, in space group I4mm.", "Spin–orbit coupling takes the ground state's density of states at the Fermi level from 0.49 to 0.82 per eV per atom. So large a change may come from a sharp peak, and is then unreliable."]}, "run_times": {"this_property": ["Our DFT code, r²SCAN single point with density of states (10 atoms, 405 k-points, 2,601-point k-mesh for the density of states): 69 s on 16 vCPUs (AMD EPYC)."]}}